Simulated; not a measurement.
{"formula": "ScVCl6", "space_group": "C2/c", "property": "refractive index and optical absorption", "method": {"name": "r²SCAN+U+rVV10 by independent particles, moved to HSE06's gap, without excitons, local fields, phonons or spin–orbit coupling", "program": "dft", "known_error": "We have no test on magnets, and in our tests on 54 other crystals with direct gaps over 1.2 eV, it missed the refractive index measured below the gap by 3% on average."}, "notes": ["In a magnet one shift for all transitions is crude, and those within an ion's own shell, which colour many such crystals, are missing. Local fields would lower the index and the absorption most for light polarised perpendicular to its layers. In our tests on four layered semiconductors, that index less the one within the layers was 0.2 to 0.6 too high, so a large birefringence may be half the real one, and a small one many times too small or of the wrong sign.", "The onsets share the error of HSE06's gap. In our tests on 44 magnetic insulators of 3d metals, HSE06 missed the measured gap, mostly an edge of absorption, by 0.7 eV on average, and was usually too wide.", "Coordinates of k are in the reciprocal axes of the conventional cell.", "The remaining notes are on the crystal's structure and ground state.", "In our tests on five chlorides and bromides, the gap in r²SCAN with a U was up to 1.5 eV too narrow.", "r²SCAN+U+rVV10 can choose the wrong magnetic order, or give one to a crystal that really has none.", "With a U, an order of the d orbitals can distort a crystal far more than it really does."], "caution": "Some of these results are doubtful; see the notes after them.", "values": {"refractive_index_at_long_wavelengths": 1.88, "electronic_permittivity": 3.53, "refractive_index_at_589_nm": 1.93, "refractive_index_at_589_nm_by_polarisation": {"along c": 1.89, "along a": 1.95, "along b": 1.95}, "birefringence_at_long_wavelengths": 0.05, "birefringence_at_589_nm": 0.058, "abbe_number": 24, "onset_of_direct_absorption_at_1_per_μm_eV": 2.99, "onset_above_band_gap_eV": 0.08, "onset_of_direct_absorption_at_10_per_μm_eV": 4.12, "direct_absorption_at_589_nm_per_μm": 0, "efficiency_of_an_ideal_solar_cell_0.5_μm_thick_by_direct_absorption_percent": 1.5}, "structure": {"cell": {"a": 6.188, "b": 10.748, "c": 11.714, "beta": 90.51}, "sites": [["Sc", "4e", 0, 0.1673, 0.25], ["V", "4e", 0, 0.4999, 0.25], ["Cl", "8f", 0.144, 0.3385, 0.3699], ["Cl", "8f", 0.1698, 0.3468, 0.8682], ["Cl", "8f", 0.1859, 0.0063, 0.3675]], "relaxed_in": "r²SCAN+U+rVV10 (U = 1 eV on V)", "starting_structure": "a calculated one, made by putting other elements into a structure from the Materials Project or the Crystallography Open Database and relaxing it with the learned potential PET-OMat"}, "ground_state": {"method": "r²SCAN+U+rVV10", "program": "dft", "energy_above_hull_meV_per_atom": 8, "magnetic_order": "antiferromagnetic", "kind_of_order_is_decided_in_this_method": false}, "notes_on_the_results": {"notes": ["Every transition is moved up by 1.42 eV, which makes the least direct gap 2.97 eV, as in HSE06. The band gap in HSE06 is 2.91 eV, and without phonons nothing is absorbed between the two.", "The transition across r²SCAN+U+rVV10's least direct gap, at the zone-boundary point k = (0, 1, 0), is forbidden or nearly so: its Kane energy 2|p|²/m is under 0.01 eV. No transition at that point up to 3.0 eV higher has a mean Kane energy of 1 eV.", "Some polarisation reaches 1 per μm at 2.97 eV, but from 3.14 to 3.92 eV none does, and only at 4.04 eV do they all. The first polarisation lies at 8° from a and the last along b, 90° apart. In between, the strongest absorption falls back to 0.00 per μm, at 3.48 eV.", "Up to 10 eV, the mean ε₂, smoothed by 0.1 eV, has peaks of 0.89 at 4.2 eV, 0.81 at 4.7 eV, 4.3 at 6.3 eV and 5.6 at 7.8 eV.", "Sunlight (AM1.5G) offers 2.4 mA/cm² above the band gap of 2.91 eV, of which a film 500 nm thick on a mirror, with no reflection at its front, absorbs 0.6 by direct transitions. With only the radiative loss of a perfect absorber with that gap, a film's efficiency would be 1.5%.", "A weaker band lies below the main absorption, and the onset at 1 per μm may be either's.", "The remaining notes are on the crystal's structure and ground state.", "The crystal's relaxation began in space group P-31c with 16 atoms in the primitive cell, and didn't keep that symmetry.", "The magnetic order is undecided, since the lowest states are too close to rank with confidence.", "The gap depends on the order: in r²SCAN+U+rVV10 and on the same k-points, another state, with a net moment of 2.0 μB per formula unit, has a gap that is 0.07 eV narrower."]}, "run_times": {"this_property": ["HSE06 single point with band energies (16 atoms, 24 k-points, bands at 3 k-points, spin-polarised): 59 s on 16 vCPUs (Intel Xeon 6975P-C).", "r²SCAN+U+rVV10 single point with independent-particle optics (16 atoms, 96 k-points, 24-point k-mesh for the optics, 158 bands, k·p interpolation between the k-points, spin-polarised): 61 s on 16 vCPUs (Intel Xeon).", "r²SCAN+U+rVV10 single point with independent-particle optics (16 atoms, 96 k-points, 1 k-point for the optics, 48 empty bands, spin-polarised): 95 s on 16 vCPUs (Intel Xeon).", "Together these used 57 vCPU-minutes."]}}